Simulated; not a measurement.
{"material": "amorphous Si₈₃Zr₁₂La₅ oxide", "family": "silicate glasses and oxynitrides", "design": {"base": "Si", "second": "La", "second_percent": 5, "third": "Zr", "third_percent": 12, "fourth": null, "fourth_percent": 0, "nitrogen": 0}, "nominal_atomic_percent": {"La": 1.68, "O": 66.39, "Si": 27.9, "Zr": 4.03}, "method": "One cell of this glass, which learned potentials quenched from the melt and DFT then relaxed. One cell's values scatter about the glass's. Springs kept the hot anions from pairing. So fast a quench leaves more disorder than a real glass has, and the composition may really crystallise or unmix. VASP then calculated the cells in r²SCAN+rVV10 at one k-point, without spin. A cell counts as relaxed if no force is over 0.15 eV/Å. A learned potential proposes how the ions follow a strain or a field, and directions in which it slides are pinned. That can leave one cell's modulus a fifth too high. The moduli are Voigt's averages, an upper bound. Neighbours are counted within 1.32 times the cation's usual distance to its three nearest anions, and their means are over the cations. The mean bond length averages each kind of bond's median. The formation energy is from the elements' crystals and molecules, whose runs had their own cutoff and k-meshes, with no correction. The electrons' responses are plain r²SCAN's. The spectrum is of independent electrons on a finer mesh, with the empty bands raised by HSE06's shift. Tauc's line is fitted where α is 30,000 to 200,000 per cm, and no gap is given where it ends well below the cells' lowest transitions. The index is at 633 nm, from ε∞ in a finite field, with that spectrum's dispersion.", "check_against_measurements": {"summary": "Against measurements on dense films and bulk glasses of oxides and oxynitrides, this method's mean error, and its root-mean-square error in a change, were: density 1% low and 5% (45 cases); Young's modulus 18% low and 21% (29 cases); index 1% high and 3% (34 cases); dielectric constant κ 3% low and 37% (76 cases); Tauc gap 13% low and 23% (31 cases, and 1 with no value). Over amorphous materials of all sorts, they were 1% high and 2% for 50 bond lengths, and 1% high and 13% for 53 coordination numbers. No formation energy or thermal conductivity was compared.", "properties": {"density": {"bar": "met", "least_change_taken_as_resolved": "12%"}, "Young's modulus": {"bar": "missed, with an error in a change of 21% (23% among films), against a bar of 11% and 64% for predicting no change", "least_change_taken_as_resolved": "26%"}, "refractive index": {"bar": "missed, with an error in a change of 4.1% among films, against a bar of 3.5% and 19% for predicting no change", "least_change_taken_as_resolved": "7%"}, "dielectric constant κ": {"bar": "missed, with an error in a change of 37% (45% among films), against a bar of 15% and 90% for predicting no change", "least_change_taken_as_resolved": "45%"}, "Tauc gap": {"bar": "missed, with an error in a change of 23%, against a bar of 9% and 39% for predicting no change", "least_change_taken_as_resolved": "26%"}, "mean bond length": {"bar": "missed, with an error in a change of 2.7% among films, against a bar of 2% and 22% for predicting no change", "least_change_taken_as_resolved": "4%"}, "mean coordination number": {"bar": "missed, with an error in a change of 13% (15% among films), against a bar of 10% and 69% for predicting no change", "least_change_taken_as_resolved": "17%"}}}, "atoms_in_the_cell": {"La": 2, "O": 67, "Si": 28, "Zr": 4}, "density_g_per_cm3": 2.611, "youngs_modulus_gpa": 54.701, "mean_coordination": 4.147, "mean_bond_length_angstrom": 1.724, "formation_energy_ev_per_atom": -3.068, "static_dielectric_constant": 5.459, "refractive_index": 1.532, "tauc_gap_ev": 6.097, "bulk_modulus_gpa": 31.812, "shear_modulus_gpa": 22.54, "electronic_dielectric_constant": 2.313, "hse06_gap_between_levels_at_gamma_ev": 5.83, "failures": [], "structure_from_the_learned_potential": {"cubic_cell_side_angstrom": 11.656, "positions_angstrom": {"La": [[7.98, 6.308, 3.351], [1.988, 10.759, 2.717]], "O": [[3.659, 2.312, 4.372], [10.613, 0.984, 11.482], [3.835, 0.452, 2.297], [2.686, 2.878, 11.078], [2.689, 6.065, 10.766], [3.495, 3.016, 1.86], [8.817, 2.868, 11.599], [9.145, 10.302, 4.366], [1.872, 1.796, 6.24], [9.913, 4.998, 1.013], [11.168, 7.253, 1.068], [0.761, 0.684, 1.844], [1.566, 8.989, 1.489], [1.694, 1.611, 8.93], [4.859, 4.625, 6.339], [4.397, 1.248, 6.786], [8.201, 3.849, 2.455], [4.867, 5.491, 9.318], [5.666, 4.769, 3.215], [5.329, 6.981, 7.23], [3.122, 5.531, 2.701], [3.964, 9.87, 6.736], [3.231, 11.513, 4.945], [8.845, 2.446, 7.506], [8.102, 1.403, 4.213], [7.264, 11.185, 0.562], [6.004, 9.705, 2.088], [6.907, 7.133, 9.382], [7.255, 8.529, 11.636], [7.998, 0.016, 7.237], [0.11, 5.443, 10.824], [1.636, 11.165, 7.385], [1.069, 6.752, 8.823], [5.593, 9.384, 9.755], [6.457, 1.87, 8.444], [9.996, 11.501, 2.152], [10.916, 3.915, 6.966], [6.502, 2.747, 5.873], [5.089, 7.258, 2.466], [5.904, 10.988, 5.185], [6.971, 4.945, 7.772], [0.828, 5.009, 1.626], [4.687, 0.145, 9.114], [10.502, 2.79, 9.483], [4.027, 2.746, 8.861], [3.048, 9.814, 9.212], [1.773, 4.243, 9.076], [6.84, 8.186, 4.124], [5.015, 7.238, 11.222], [0.237, 6.752, 6.344], [10.424, 2.477, 1.957], [4.257, 10.811, 11.482], [1.107, 4.657, 4.252], [7.387, 4.892, 5.134], [5.758, 1.858, 2.737], [8.667, 9.253, 1.977], [4.284, 9.347, 4.026], [1.013, 7.073, 3.223], [5.114, 1.996, 0.032], [9.89, 5.846, 4.282], [1.72, 8.661, 7.195], [4.622, 4.624, 0.111], [2.787, 6.248, 6.886], [11.119, 9.214, 2.948], [11.241, 1.318, 7.422], [8.601, 1.009, 9.688], [4.299, 6.583, 4.762]], "Si": [[1.162, 1.042, 7.513], [0.398, 8.114, 2.127], [6.065, 6.129, 8.42], [2.531, 2.875, 9.473], [4.428, 10.399, 5.281], [4.277, 6.135, 6.3], [3.299, 1.369, 5.63], [4.908, 1.513, 8.305], [4.002, 3.148, 0.328], [9.327, 3.512, 1.352], [9.639, 1.905, 10.561], [1.548, 5.532, 2.983], [1.409, 5.608, 9.884], [4.287, 5.863, 10.785], [6.478, 4.285, 6.349], [6.197, 8.086, 10.496], [7.363, 9.676, 1.115], [5.569, 8.6, 3.27], [10.909, 0.999, 1.441], [9.738, 10.096, 2.892], [4.375, 10.44, 9.914], [1.461, 7.086, 7.3], [4.562, 5.923, 3.281], [2.607, 9.897, 7.654], [7.949, 1.292, 8.219], [11.345, 5.674, 0.7], [4.137, 1.962, 2.876], [10.409, 2.686, 7.844]], "Zr": [[6.989, 3.048, 3.906], [7.826, 11.494, 5.272], [11.247, 5.169, 5.43], [5.448, 0.295, 0.937]]}}, "structure_relaxed_by_dft": {"cubic_cell_side_angstrom": 11.673, "positions_angstrom": {"La": [[7.957, 6.302, 3.412], [2.032, 10.742, 2.601]], "O": [[3.664, 2.315, 4.385], [10.619, 0.979, 11.476], [3.865, 0.472, 2.299], [2.713, 2.934, 11.084], [2.678, 6.113, 10.794], [3.509, 3.038, 1.87], [8.807, 2.846, 11.629], [9.216, 10.309, 4.366], [1.872, 1.794, 6.267], [9.945, 4.961, 1.005], [11.193, 7.228, 1.065], [0.779, 0.664, 1.788], [1.626, 8.903, 1.492], [1.69, 1.66, 8.96], [4.84, 4.628, 6.345], [4.393, 1.232, 6.787], [8.22, 3.824, 2.474], [4.847, 5.525, 9.356], [5.683, 4.785, 3.249], [5.303, 6.987, 7.244], [3.13, 5.554, 2.701], [3.964, 9.902, 6.741], [3.211, 11.529, 4.932], [8.856, 2.425, 7.497], [8.097, 1.358, 4.236], [7.288, 11.217, 0.573], [6.024, 9.724, 2.095], [6.892, 7.165, 9.392], [7.263, 8.556, 11.657], [7.985, 11.664, 7.239], [0.121, 5.431, 10.831], [1.658, 11.195, 7.471], [1.059, 6.784, 8.828], [5.625, 9.447, 9.781], [6.46, 1.854, 8.443], [10.019, 11.511, 2.133], [10.945, 3.909, 6.983], [6.481, 2.743, 5.894], [5.129, 7.27, 2.489], [5.884, 11.027, 5.154], [6.94, 4.952, 7.799], [0.843, 4.987, 1.626], [4.651, 0.164, 9.132], [10.483, 2.803, 9.495], [4.039, 2.769, 8.845], [3.074, 9.8, 9.241], [1.809, 4.292, 9.072], [6.86, 8.244, 4.152], [5.013, 7.294, 11.244], [0.217, 6.764, 6.336], [10.449, 2.458, 1.953], [4.27, 10.857, 11.515], [1.134, 4.629, 4.269], [7.4, 4.879, 5.175], [5.773, 1.883, 2.744], [8.686, 9.274, 1.978], [4.286, 9.352, 4.031], [0.977, 7.036, 3.246], [5.131, 2.041, 0.031], [9.916, 5.794, 4.248], [1.734, 8.68, 7.197], [4.626, 4.682, 0.141], [2.759, 6.254, 6.884], [11.165, 9.224, 2.895], [11.257, 1.31, 7.454], [8.603, 1.001, 9.688], [4.294, 6.598, 4.774]], "Si": [[1.169, 1.054, 7.556], [0.413, 8.08, 2.125], [6.043, 6.149, 8.446], [2.553, 2.919, 9.477], [4.411, 10.422, 5.277], [4.252, 6.139, 6.31], [3.29, 1.365, 5.636], [4.906, 1.517, 8.305], [4.018, 3.195, 0.336], [9.342, 3.491, 1.362], [9.632, 1.901, 10.571], [1.552, 5.512, 2.99], [1.413, 5.642, 9.891], [4.277, 5.915, 10.825], [6.458, 4.283, 6.375], [6.203, 8.129, 10.511], [7.381, 9.701, 1.12], [5.587, 8.628, 3.28], [10.935, 0.986, 1.415], [9.783, 10.106, 2.878], [4.379, 10.474, 9.943], [1.44, 7.108, 7.298], [4.57, 5.937, 3.294], [2.618, 9.909, 7.686], [7.952, 1.276, 8.215], [11.372, 5.647, 0.695], [4.149, 1.983, 2.887], [10.417, 2.68, 7.857]], "Zr": [[7.017, 3.017, 3.939], [7.833, 11.438, 5.276], [11.276, 5.154, 5.43], [5.479, 0.341, 0.935]]}}, "run_times": ["melt and quench on the learned potential PET-MAD-S 1.6 (with VASP's single points, to correct its pressure), 6 runs (101 to 102 atoms): 4,883 to 7,198 s each on 4 vCPUs (AMD EPYC).", "r²SCAN+rVV10 relaxation in VASP, 6 runs (101 to 102 atoms): 297 to 845 s each on 16 vCPUs (AMD EPYC, Intel Xeon).", "r²SCAN response to a field in VASP, 4 runs (101 atoms): 1,701 to 4,045 s each on 16 vCPUs (AMD EPYC, Intel Xeon).", "r²SCAN+rVV10 force constants in VASP, 4 runs (101 atoms): 535 to 880 s each on 16 vCPUs (AMD EPYC, Intel Xeon).", "r²SCAN+rVV10 elastic constants in VASP, 6 runs (101 to 102 atoms): 636 to 2,030 s each on 16 vCPUs (AMD EPYC, Intel Xeon).", "HSE06 levels in VASP, 4 runs (101 atoms): 167 to 270 s each on 16 vCPUs (AMD EPYC, Intel Xeon).", "r²SCAN optical spectrum in VASP, 4 runs (101 atoms): 544 to 1,082 s each on 16 vCPUs (AMD EPYC, Intel Xeon).", "r²SCAN response to a field in VASP (again, by damped steps, as the Born charges had missed their sum rule) (101 atoms): 1,112 s on 16 vCPUs (Intel Xeon)."]}